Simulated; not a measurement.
{"material": "amorphous Zr₀.₉Ga₀.₁O₁.₉₅ on Si", "family": "amorphous insulators on silicon, germanium and other cubic channels", "design": {"channel": "Si", "host": "Zr", "guest": "Ga", "share": 0.1, "nitrogen": 0}, "what": "one periodic stack of amorphous Zr₀.₉Ga₀.₁O₁.₉₅ and Si(001), with two interfaces", "formula": "Ga4Zr34O90Si88", "method": "A stack is periodic, with two abrupt interfaces on Si(001), and has no native oxide, interlayer, hydrogen or fixed charge. The insulator has just enough extra anions to take the electrons of the faces' cut bonds. The insulator was melted and quenched between the faces by the learned potential PET-MAD, with every mass set to 25 u, under restraints that keep the channel whole, its back bonds free of anions, the anions apart and the film unpolarised. Then r²SCAN relaxed it for up to about eight steps at one k-point, with the channel's inner planes held, and lined up the two sides by the potentials at their atoms. The insulator's edges are medians over 6 cells of the glass alone, which PET-MAD quenched and r²SCAN relaxed. They are from PBE0 with 1/ε∞ of exact exchange, in one snapshot of PET-MAD's zero-point and 300 K vibrations. The channel's edges are HSE06's at r²SCAN's lattice, with the valence edge raised as spin–orbit coupling raises r²SCAN's. The code is our DFT code, but for the channel's lattice and spin–orbit shift and the glass's ε∞, which are VASP's.", "check_against_measurements": {"summary": "This method failed its check, against internal photoemission from one group on 12 channels and photoemission from seven groups on silicon. Between channels, a change in the insulator's conduction edge over the channel's valence edge was 0.68 eV off (root mean square), where 0.5 was allowed and predicting no change gives 0.70. A change of insulator was 0.69 eV off for electrons, against 0.64, and 0.87 for holes, against 0.92. Without silica, both were about twice as far off as predicting no change. Against internal photoemission, the conduction edges of insulators other than silica lay 0.5 eV too low on silicon, on average, and 0.5 eV too high on germanium. Barriers for holes were 0.7 eV too high on average, and Al₂O₃'s and HfO₂'s on silicon 0.9 to 2.3 eV too high. Nine of the alloy channels weren't compared, SiGe among them. The channel's gap, which the barrier for electrons subtracts, is unchecked, as are the density, the permittivity and the bonds.", "properties": {}}, "caveats": ["The potential feels no long-range field, and it sets where the ions near the interface end up, and so the interface's dipole. Melting eight pairs again in r²SCAN moved their mean barriers by up to 0.7 eV, and the standard errors leave that out.", "A stack has a gap if r²SCAN gives it over 0.3 eV at its one k-point. The others are averaged in, and the mean is unsound if they are the majority.", "By our own rule, a cell is partly crystallised if its cations' strongest Bragg peak is over half a perfect crystal's. Glassy ones have 0.15 to 0.4 of it, and some lie between.", "The hybrid's gaps of these glasses can miss those of real films by about 2 eV either way. Silica's is 9.9 eV against a measured 8.9 (Afanas'ev and Stesmans, 2000)."], "why_null": "On silicon, melts by this potential put the conduction edges of Al₂O₃, AlN and ZrO₂ 0.9 to 1.7 eV below those from internal photoemission, so such melts' barriers are left null where the cations are mostly Al or mostly Zr.", "against_photoemission": "This very pair wasn't compared. In the check's ZrO₂ on Si, the insulator's conduction edge over the channel's valence edge is 0.57 eV below the median of 3 series of measurements (whose values span 1.0 eV), and the barrier for holes is 0.30 eV above the median of 3 series of measurements (whose values span 0.6 eV). This design may miss by another amount.", "this_stack": {"electron_barrier_ev": null, "hole_barrier_ev": null, "r2scan_gap_at_one_k_point_ev": 1.075}, "mean_of_all_stacks": {"electron_barrier_ev": null, "hole_barrier_ev": null, "percent_with_a_gap": 100.0}, "partly_crystallised": false, "strongest_bragg_peak_of_the_cations": 0.488, "mean_atom_of_the_channel_faces": {"bonds_to_insulator_anions": 2.0, "bonds_to_insulator_cations": 0.0, "bonds_along_the_face": 0.0, "share_with_under_four_bonds": 0.0}, "largest_force_left_ev_angstrom": 0.142, "quench_ps": 13.8, "structure_from_learned_potential": {"lattice_angstrom": [[10.88, 0.0, 0.0], [0.0, 10.88, 0.0], [0.0, 0.0, 30.358]], "sites_fractional": [["Si", 0.0157, 0.0165, 0.4473], ["Si", 0.2241, 0.2209, 0.4513], ["Si", 0.0093, 0.5052, 0.4495], ["Si", 0.2025, 0.7291, 0.4471], ["Si", 0.5235, 0.0085, 0.4565], ["Si", 0.731, 0.2245, 0.452], ["Si", 0.5146, 0.5254, 0.4516], ["Si", 0.7253, 0.7302, 0.4554], ["Si", 0.1249, 0.3693, 0.405], ["Si", 0.3778, 0.1188, 0.4092], ["Si", 0.1139, 0.874, 0.4004], ["Si", 0.3684, 0.6292, 0.407], ["Si", 0.6205, 0.3734, 0.4083], ["Si", 0.8727, 0.1257, 0.4042], ["Si", 0.6253, 0.8721, 0.4071], ["Si", 0.8702, 0.6248, 0.4074], ["Si", 0.9975, 0.2506, 0.3589], ["Si", 0.2532, 0.9978, 0.36], ["Si", 0.9909, 0.7455, 0.3581], ["Si", 0.2502, 0.4984, 0.3603], ["Si", 0.4972, 0.248, 0.3614], ["Si", 0.7483, 0.9972, 0.36], ["Si", 0.4964, 0.7517, 0.3606], ["Si", 0.7487, 0.4965, 0.3611], ["Si", 0.125, 0.125, 0.3136], ["Si", 0.375, 0.375, 0.3136], ["Si", 0.125, 0.625, 0.3136], ["Si", 0.375, 0.875, 0.3136], ["Si", 0.625, 0.125, 0.3136], ["Si", 0.875, 0.375, 0.3136], ["Si", 0.625, 0.625, 0.3136], ["Si", 0.875, 0.875, 0.3136], ["Si", 0.0, 0.0, 0.2688], ["Si", 0.25, 0.25, 0.2688], ["Si", 0.0, 0.5, 0.2688], ["Si", 0.25, 0.75, 0.2688], ["Si", 0.5, 0.0, 0.2688], ["Si", 0.75, 0.25, 0.2688], ["Si", 0.5, 0.5, 0.2688], ["Si", 0.75, 0.75, 0.2688], ["Si", 0.125, 0.375, 0.224], ["Si", 0.375, 0.125, 0.224], ["Si", 0.125, 0.875, 0.224], ["Si", 0.375, 0.625, 0.224], ["Si", 0.625, 0.375, 0.224], ["Si", 0.875, 0.125, 0.224], ["Si", 0.625, 0.875, 0.224], ["Si", 0.875, 0.625, 0.224], ["Si", 0.0, 0.25, 0.1792], ["Si", 0.25, 0.0, 0.1792], ["Si", 0.0, 0.75, 0.1792], ["Si", 0.25, 0.5, 0.1792], ["Si", 0.5, 0.25, 0.1792], ["Si", 0.75, 0.0, 0.1792], ["Si", 0.5, 0.75, 0.1792], ["Si", 0.75, 0.5, 0.1792], ["Si", 0.125, 0.125, 0.1344], ["Si", 0.375, 0.375, 0.1344], ["Si", 0.125, 0.625, 0.1344], ["Si", 0.375, 0.875, 0.1344], ["Si", 0.625, 0.125, 0.1344], ["Si", 0.875, 0.375, 0.1344], ["Si", 0.625, 0.625, 0.1344], ["Si", 0.875, 0.875, 0.1344], ["Si", 0.9958, 0.0011, 0.0886], ["Si", 0.2495, 0.2559, 0.089], ["Si", 0.9997, 0.499, 0.0878], ["Si", 0.2523, 0.7495, 0.0905], ["Si", 0.5018, 0.9994, 0.0898], ["Si", 0.7564, 0.2485, 0.0885], ["Si", 0.4985, 0.4998, 0.0881], ["Si", 0.7524, 0.7531, 0.0883], ["Si", 0.1275, 0.3797, 0.0406], ["Si", 0.3787, 0.1288, 0.0472], ["Si", 0.1312, 0.8786, 0.0478], ["Si", 0.3704, 0.6273, 0.0426], ["Si", 0.6339, 0.3769, 0.0452], ["Si", 0.8765, 0.1252, 0.0395], ["Si", 0.6351, 0.8878, 0.0429], ["Si", 0.881, 0.6311, 0.0427], ["Si", 0.0349, 0.2203, 0.998], ["Si", 0.2444, 0.014, 0.0032], ["Si", 0.0221, 0.7511, 0.0006], ["Si", 0.2201, 0.5365, 0.9943], ["Si", 0.518, 0.2387, 0.0039], ["Si", 0.726, 0.0347, 0.9902], ["Si", 0.5215, 0.7413, 0.0055], ["Si", 0.7349, 0.5238, 0.9997], ["O", 0.5037, 0.7505, 0.6068], ["O", 0.3281, 0.3614, 0.7221], ["O", 0.2604, 0.4946, 0.9447], ["Zr", 0.5169, 0.91, 0.8102], ["O", 0.2741, 0.2707, 0.4978], ["O", 0.7663, 0.7868, 0.5023], ["O", 0.835, 0.5333, 0.7506], ["O", 0.9529, 0.9576, 0.4899], ["O", 0.8138, 0.2584, 0.7451], ["O", 0.8067, 0.9809, 0.8549], ["O", 0.1081, 0.8262, 0.7677], ["O", 0.5181, 0.0029, 0.8713], ["Zr", 0.7322, 0.6213, 0.7923], ["O", 0.9779, 0.435, 0.5826], ["O", 0.9683, 0.2826, 0.8584], ["O", 0.9468, 0.4445, 0.4917], ["O", 0.8745, 0.7555, 0.8071], ["O", 0.487, 0.2437, 0.8765], ["Zr", 0.5605, 0.0759, 0.6501], ["O", 0.4075, 0.0652, 0.7921], ["O", 0.0372, 0.3516, 0.7643], ["Zr", 0.153, 0.6664, 0.5401], ["O", 0.9755, 0.0399, 0.6618], ["O", 0.3356, 0.7239, 0.5525], ["O", 0.2994, 0.7194, 0.8906], ["O", 0.7536, 0.5004, 0.569], ["O", 0.5646, 0.5371, 0.8066], ["Zr", 0.1322, 0.0031, 0.6157], ["Zr", 0.9026, 0.2168, 0.6373], ["Zr", 0.3352, 0.1811, 0.7454], ["O", 0.4725, 0.4591, 0.5956], ["O", 0.812, 0.3815, 0.6613], ["O", 0.4498, 0.3205, 0.967], ["O", 0.1729, 0.6735, 0.6098], ["Zr", 0.879, 0.6099, 0.6061], ["Zr", 0.8925, 0.8631, 0.9012], ["O", 0.1201, 0.6475, 0.9793], ["Zr", 0.4312, 0.8829, 0.5646], ["O", 0.5603, 0.0207, 0.5887], ["O", 0.1218, 0.5468, 0.7274], ["Ga", 0.085, 0.3068, 0.9022], ["O", 0.5067, 0.527, 0.896], ["O", 0.7649, 0.0013, 0.9393], ["Zr", 0.3618, 0.6103, 0.6046], ["O", 0.8031, 0.0118, 0.5707], ["Zr", 0.6817, 0.124, 0.8809], ["O", 0.4541, 0.4728, 0.4959], ["O", 0.1058, 0.5823, 0.8208], ["Zr", 0.1516, 0.6019, 0.8886], ["O", 0.2882, 0.4911, 0.8574], ["Zr", 0.3884, 0.3536, 0.5399], ["O", 0.536, 0.76, 0.8695], ["O", 0.133, 0.8557, 0.6735], ["Zr", 0.3937, 0.3831, 0.9087], ["Zr", 0.1962, 0.4507, 0.7811], ["O", 0.5328, 0.2456, 0.5432], ["Zr", 0.8394, 0.4082, 0.8931], ["O", 0.3145, 0.9427, 0.964], ["Zr", 0.8071, 0.9249, 0.7858], ["O", 0.7798, 0.2628, 0.502], ["O", 0.7371, 0.2645, 0.9131], ["Zr", 0.3803, 0.8788, 0.9056], ["O", 0.6267, 0.8876, 0.6731], ["O", 0.2723, 0.9984, 0.8755], ["O", 0.0393, 0.3237, 0.6657], ["Ga", 0.6691, 0.2058, 0.7702], ["O", 0.5318, 0.2912, 0.7588], ["O", 0.3102, 0.9694, 0.6011], ["Zr", 0.4177, 0.6273, 0.836], ["Zr", 0.6621, 0.4201, 0.6223], ["O", 0.7448, 0.2157, 0.8267], ["Zr", 0.3457, 0.1471, 0.8502], ["O", 0.9899, 0.2674, 0.9503], ["O", 0.6198, 0.626, 0.4654], ["O", 0.5666, 0.2562, 0.6345], ["O", 0.0425, 0.7655, 0.8742], ["O", 0.3491, 0.5556, 0.7746], ["Zr", 0.679, 0.1411, 0.5476], ["O", 0.0614, 0.181, 0.5991], ["O", 0.2653, 0.269, 0.8025], ["Zr", 0.6187, 0.6586, 0.917], ["O", 0.1171, 0.6062, 0.4679], ["Zr", 0.3957, 0.3355, 0.655], ["O", 0.3664, 0.6755, 0.6716], ["O", 0.1401, 0.1151, 0.9879], ["O", 0.9685, 0.6836, 0.5515], ["O", 0.0242, 0.4734, 0.9055], ["O", 0.12, 0.1165, 0.4625], ["Zr", 0.9294, 0.2266, 0.7945], ["Ga", 0.0416, 0.7363, 0.8109], ["O", 0.5252, 0.4624, 0.6772], ["O", 0.4117, 0.1473, 0.6837], ["O", 0.6386, 0.1081, 0.4729], ["O", 0.0624, 0.9052, 0.5725], ["O", 0.983, 0.5913, 0.662], ["Zr", 0.8916, 0.8701, 0.5432], ["O", 0.5022, 0.7804, 0.9534], ["Zr", 0.1687, 0.6669, 0.6756], ["O", 0.1846, 0.0912, 0.7296], ["Zr", 0.138, 0.3679, 0.6059], ["O", 0.2031, 0.7974, 0.4942], ["O", 0.7609, 0.5032, 0.9472], ["O", 0.659, 0.8036, 0.7913], ["Zr", 0.5685, 0.7047, 0.6711], ["O", 0.5995, 0.634, 0.7315], ["O", 0.6535, 0.0338, 0.7742], ["O", 0.7038, 0.6063, 0.6422], ["Zr", 0.8149, 0.9255, 0.6592], ["O", 0.9653, 0.8351, 0.9618], ["O", 0.4784, 0.9511, 0.5031], ["Zr", 0.064, 0.9557, 0.7261], ["O", 0.6233, 0.6298, 0.991], ["O", 0.777, 0.523, 0.8502], ["Ga", 0.8569, 0.3898, 0.5388], ["O", 0.2354, 0.4936, 0.557], ["O", 0.7443, 0.1017, 0.6592], ["Zr", 0.9514, 0.4504, 0.7092], ["O", 0.8695, 0.8874, 0.7213], ["O", 0.7819, 0.2651, 0.5852], ["O", 0.8487, 0.7979, 0.6138], ["O", 0.3862, 0.7921, 0.8059], ["O", 0.2539, 0.4714, 0.646], ["O", 0.2434, 0.2623, 0.896], ["O", 0.7789, 0.7355, 0.9057], ["Zr", 0.4947, 0.4743, 0.7447], ["O", 0.6095, 0.1312, 0.9833], ["O", 0.3028, 0.2737, 0.5993], ["O", 0.9586, 0.0488, 0.7806]]}, "structure_after_r2scan": {"lattice_angstrom": [[10.88, 0.0, 0.0], [0.0, 10.88, 0.0], [0.0, 0.0, 30.358]], "sites_fractional": [["Si", 0.0169, 0.0151, 0.4452], ["Si", 0.2247, 0.2199, 0.4492], ["Si", 0.0105, 0.5044, 0.4473], ["Si", 0.204, 0.7276, 0.4457], ["Si", 0.5248, 0.008, 0.4542], ["Si", 0.7308, 0.2246, 0.4498], ["Si", 0.5157, 0.5235, 0.4496], ["Si", 0.7275, 0.7272, 0.4527], ["Si", 0.1258, 0.3684, 0.4039], ["Si", 0.3787, 0.1183, 0.4083], ["Si", 0.1156, 0.8726, 0.3993], ["Si", 0.3694, 0.6286, 0.4063], ["Si", 0.6204, 0.3725, 0.407], ["Si", 0.8732, 0.1253, 0.4034], ["Si", 0.6265, 0.871, 0.4062], ["Si", 0.8721, 0.6239, 0.406], ["Si", 0.9979, 0.2503, 0.3581], ["Si", 0.2536, 0.9978, 0.3593], ["Si", 0.9918, 0.7454, 0.3573], ["Si", 0.2504, 0.4985, 0.3596], ["Si", 0.4973, 0.2471, 0.3604], ["Si", 0.7485, 0.9972, 0.3592], ["Si", 0.4968, 0.7511, 0.3598], ["Si", 0.749, 0.4962, 0.3602], ["Si", 0.125, 0.125, 0.3136], ["Si", 0.375, 0.375, 0.3136], ["Si", 0.125, 0.625, 0.3136], ["Si", 0.375, 0.875, 0.3136], ["Si", 0.625, 0.125, 0.3136], ["Si", 0.875, 0.375, 0.3136], ["Si", 0.625, 0.625, 0.3136], ["Si", 0.875, 0.875, 0.3136], ["Si", 0.0, 0.0, 0.2688], ["Si", 0.25, 0.25, 0.2688], ["Si", 0.0, 0.5, 0.2688], ["Si", 0.25, 0.75, 0.2688], ["Si", 0.5, 0.0, 0.2688], ["Si", 0.75, 0.25, 0.2688], ["Si", 0.5, 0.5, 0.2688], ["Si", 0.75, 0.75, 0.2688], ["Si", 0.125, 0.375, 0.224], ["Si", 0.375, 0.125, 0.224], ["Si", 0.125, 0.875, 0.224], ["Si", 0.375, 0.625, 0.224], ["Si", 0.625, 0.375, 0.224], ["Si", 0.875, 0.125, 0.224], ["Si", 0.625, 0.875, 0.224], ["Si", 0.875, 0.625, 0.224], ["Si", 0.0, 0.25, 0.1792], ["Si", 0.25, 0.0, 0.1792], ["Si", 0.0, 0.75, 0.1792], ["Si", 0.25, 0.5, 0.1792], ["Si", 0.5, 0.25, 0.1792], ["Si", 0.75, 0.0, 0.1792], ["Si", 0.5, 0.75, 0.1792], ["Si", 0.75, 0.5, 0.1792], ["Si", 0.125, 0.125, 0.1344], ["Si", 0.375, 0.375, 0.1344], ["Si", 0.125, 0.625, 0.1344], ["Si", 0.375, 0.875, 0.1344], ["Si", 0.625, 0.125, 0.1344], ["Si", 0.875, 0.375, 0.1344], ["Si", 0.625, 0.625, 0.1344], ["Si", 0.875, 0.875, 0.1344], ["Si", 0.9957, 0.0004, 0.0884], ["Si", 0.2497, 0.2554, 0.0886], ["Si", 0.9995, 0.4984, 0.0877], ["Si", 0.2515, 0.7498, 0.0903], ["Si", 0.5011, 0.0003, 0.0896], ["Si", 0.7554, 0.249, 0.0882], ["Si", 0.4982, 0.4997, 0.0879], ["Si", 0.7516, 0.753, 0.0881], ["Si", 0.1261, 0.3783, 0.0399], ["Si", 0.3777, 0.128, 0.0462], ["Si", 0.1301, 0.8775, 0.047], ["Si", 0.3684, 0.6263, 0.042], ["Si", 0.6319, 0.3765, 0.0442], ["Si", 0.8749, 0.1242, 0.0391], ["Si", 0.6328, 0.8869, 0.0423], ["Si", 0.8792, 0.6293, 0.0425], ["Si", 0.033, 0.2187, 0.9974], ["Si", 0.2423, 0.0137, 0.0025], ["Si", 0.0205, 0.7477, 0.0008], ["Si", 0.2181, 0.5353, 0.9939], ["Si", 0.5172, 0.2377, 0.0029], ["Si", 0.7236, 0.0336, 0.9904], ["Si", 0.5187, 0.7409, 0.0051], ["Si", 0.7324, 0.5244, 0.9992], ["O", 0.5064, 0.7486, 0.6053], ["O", 0.3305, 0.3579, 0.7195], ["O", 0.2591, 0.4951, 0.9439], ["Zr", 0.5176, 0.9074, 0.8097], ["O", 0.2739, 0.2707, 0.4958], ["O", 0.77, 0.7822, 0.4997], ["O", 0.8356, 0.5365, 0.7477], ["O", 0.9554, 0.9531, 0.4876], ["O", 0.8105, 0.259, 0.7448], ["O", 0.8092, 0.9783, 0.8547], ["O", 0.1072, 0.8311, 0.771], ["O", 0.5183, 0.0048, 0.8706], ["Zr", 0.7324, 0.6194, 0.7908], ["O", 0.9788, 0.4283, 0.5806], ["O", 0.9662, 0.2809, 0.8577], ["O", 0.9457, 0.4445, 0.4894], ["O", 0.8742, 0.7531, 0.8059], ["O", 0.4818, 0.2472, 0.8742], ["Zr", 0.5625, 0.072, 0.6492], ["O", 0.4082, 0.0635, 0.7908], ["O", 0.0352, 0.3512, 0.7633], ["Zr", 0.1562, 0.6655, 0.5392], ["O", 0.9773, 0.0359, 0.6606], ["O", 0.3415, 0.7197, 0.55], ["O", 0.297, 0.7212, 0.8873], ["O", 0.7558, 0.498, 0.5678], ["O", 0.5629, 0.5374, 0.8052], ["Zr", 0.1342, 0.9986, 0.6154], ["Zr", 0.9044, 0.2134, 0.6354], ["Zr", 0.3364, 0.1793, 0.7438], ["O", 0.4743, 0.4562, 0.5944], ["O", 0.8145, 0.3782, 0.6596], ["O", 0.4483, 0.3179, 0.9654], ["O", 0.1799, 0.6764, 0.6086], ["Zr", 0.8797, 0.6081, 0.605], ["Zr", 0.8897, 0.8602, 0.902], ["O", 0.1178, 0.6454, 0.9777], ["Zr", 0.4346, 0.8806, 0.5629], ["O", 0.5602, 0.0192, 0.5875], ["O", 0.1228, 0.5448, 0.7269], ["Ga", 0.0829, 0.3039, 0.9018], ["O", 0.5049, 0.5277, 0.8941], ["O", 0.7625, 0.9986, 0.9392], ["Zr", 0.3658, 0.6091, 0.6028], ["O", 0.8004, 0.0087, 0.5651], ["Zr", 0.6844, 0.1178, 0.8821], ["O", 0.4553, 0.4716, 0.4942], ["O", 0.1053, 0.5817, 0.8213], ["Zr", 0.1517, 0.6008, 0.8901], ["O", 0.2861, 0.4903, 0.8565], ["Zr", 0.3875, 0.3529, 0.5379], ["O", 0.5313, 0.7626, 0.8681], ["O", 0.1339, 0.8495, 0.6739], ["Zr", 0.3924, 0.3823, 0.9079], ["Zr", 0.193, 0.4493, 0.782], ["O", 0.5297, 0.2425, 0.5406], ["Zr", 0.8383, 0.408, 0.8932], ["O", 0.3105, 0.9433, 0.9623], ["Zr", 0.8086, 0.923, 0.7855], ["O", 0.779, 0.2627, 0.5], ["O", 0.7366, 0.2632, 0.9117], ["Zr", 0.3791, 0.879, 0.9053], ["O", 0.6296, 0.885, 0.6718], ["O", 0.2731, 0.9946, 0.8726], ["O", 0.0408, 0.321, 0.6646], ["Ga", 0.6671, 0.2011, 0.7703], ["O", 0.5312, 0.2884, 0.758], ["O", 0.311, 0.9635, 0.5994], ["Zr", 0.4157, 0.6266, 0.8346], ["Zr", 0.6644, 0.4162, 0.6213], ["O", 0.7435, 0.2072, 0.8262], ["Zr", 0.3445, 0.1467, 0.8488], ["O", 0.9868, 0.2635, 0.9492], ["O", 0.6226, 0.6226, 0.4628], ["O", 0.5687, 0.252, 0.6323], ["O", 0.0387, 0.7607, 0.8753], ["O", 0.3474, 0.5499, 0.7738], ["Zr", 0.6773, 0.1397, 0.5453], ["O", 0.0633, 0.1773, 0.5986], ["O", 0.2634, 0.2665, 0.8005], ["Zr", 0.6145, 0.6592, 0.9167], ["O", 0.1198, 0.6041, 0.4655], ["Zr", 0.3987, 0.333, 0.6537], ["O", 0.3714, 0.6721, 0.6703], ["O", 0.1386, 0.1144, 0.9861], ["O", 0.9715, 0.6802, 0.551], ["O", 0.0239, 0.4702, 0.9044], ["O", 0.1203, 0.116, 0.4604], ["Zr", 0.9266, 0.2267, 0.794], ["Ga", 0.0403, 0.7352, 0.8126], ["O", 0.5301, 0.4563, 0.6762], ["O", 0.4145, 0.1448, 0.6822], ["O", 0.6395, 0.1081, 0.4702], ["O", 0.0637, 0.9052, 0.5709], ["O", 0.9886, 0.5858, 0.6594], ["Zr", 0.8929, 0.8675, 0.5408], ["O", 0.4981, 0.7795, 0.9527], ["Zr", 0.1741, 0.661, 0.6746], ["O", 0.1881, 0.087, 0.7263], ["Zr", 0.1386, 0.3665, 0.606], ["O", 0.2027, 0.7955, 0.4931], ["O", 0.7589, 0.5043, 0.9462], ["O", 0.66, 0.8021, 0.7899], ["Zr", 0.5706, 0.7028, 0.67], ["O", 0.6011, 0.6294, 0.7299], ["O", 0.6538, 0.0286, 0.7718], ["O", 0.7056, 0.6039, 0.6406], ["Zr", 0.8186, 0.921, 0.6593], ["O", 0.9599, 0.8305, 0.9623], ["O", 0.4811, 0.95, 0.5012], ["Zr", 0.0665, 0.9525, 0.7265], ["O", 0.621, 0.6302, 0.9895], ["O", 0.78, 0.515, 0.8472], ["Ga", 0.8579, 0.3881, 0.5366], ["O", 0.2364, 0.4929, 0.556], ["O", 0.7479, 0.0966, 0.656], ["Zr", 0.953, 0.4488, 0.7083], ["O", 0.8725, 0.8839, 0.7211], ["O", 0.7823, 0.2618, 0.5833], ["O", 0.8494, 0.7966, 0.6124], ["O", 0.3917, 0.7868, 0.8006], ["O", 0.2556, 0.4723, 0.6449], ["O", 0.2412, 0.2615, 0.8941], ["O", 0.7735, 0.7332, 0.9021], ["Zr", 0.4945, 0.4712, 0.7438], ["O", 0.6085, 0.1308, 0.9814], ["O", 0.3027, 0.2735, 0.5984], ["O", 0.9561, 0.0511, 0.778]]}, "definitions": "The barrier for holes is the channel's valence edge less the insulator's, and that for electrons is the insulator's conduction edge less the channel's. By our own rule, the glass's valence edge passes over one filled level for every 20 anions, which in oxides usually puts it 0.2 to 0.7 eV under the highest, and with nitrogen can put it further. Its conduction edge passes over up to as many empty levels that are spread over fewer than ten atoms.", "run_times": ["r²SCAN and HSE06 on the channel's crystal in our DFT code (8 atoms): 26 s on 16 vCPUs (Intel Xeon).", "melt, quench and vibrations of the glass with PET-MAD, 6 runs (103 atoms): 2,707 to 3,228 s each on 4 vCPUs (AMD EPYC).", "r²SCAN relaxation of the glass in our DFT code, 6 runs (103 atoms): 132 to 308 s each on 16 vCPUs (AMD EPYC).", "levels of the glass in our DFT code, once with HSE06 and twice with dielectric-dependent PBE0, 6 runs (103 atoms): 269 to 403 s each on 16 vCPUs (AMD EPYC, Intel Xeon).", "melt and quench of the insulator on the channel with PET-MAD, 10 runs (216 atoms): 821 to 1,651 s each on 16 vCPUs (AMD EPYC).", "r²SCAN relaxation of the stack in our DFT code, 10 runs (216 atoms): 132 to 381 s each on 16 vCPUs (AMD EPYC, Intel Xeon)."]}